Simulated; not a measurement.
{"formula": "TaRu3", "space_group": "P-6m2", "property": "electron–phonon coupling and superconductivity", "method": {"name": "Harmonic phonons and their coupling to the electrons by linear response in r²SCAN, without spin–orbit coupling, and then the isotropic Eliashberg equations, with an assumed μ* of 0.13, the conventional value (arXiv:cond-mat/9604124), which we take at the phonons' root mean square energy", "program": "dft", "known_error": "In our tests on 39 superconductors it gave 0.3 to 5.5 times the measured transition temperature, and typically 1.3 times, on 20 its λ was typically 1.5 times the value inferred from experiment, and a few metals that hardly superconduct, or don't, got transitions of up to 12 K."}, "notes": ["The mesh of phonons stands for a supercell 14 Å wide. The electrons' smearing of 0.4 eV, with which the phonons were calculated, can hide a weak charge-density wave.", "Spin–orbit coupling is left out, which may matter with Ta.", "Our own script gets the gap at 0 K, which is Δ and not 2Δ, from the isotropic transition by Mitrović's fit, the coherence length from that gap, and the penetration depth from λ and the plasma energy, as means over directions for a crystal without defects."], "caution": "The crystal's structure or ground state is in some doubt; see the notes after the results.", "values": {"electron_phonon_coupling_lambda": 1.15, "lambda_by_the_element_that_moves": {"Ta": 0.63, "Ru": 0.51}, "three_lowest_branches_share_of_lambda_percent": 59, "most_strongly_coupled_share_of_the_zone_that_gives_half_of_lambda_percent": 23, "superconducting_temperature_K": 8.3, "superconducting_temperature_at_other_mu_star_K": {"0.10": 10, "0.16": 6.8}, "superconducting_temperature_anisotropic_K": 8.6, "superconducting_temperature_by_mcmillans_formula_K": 8.4, "superconducting_temperature_by_allen_and_dynes_formula_K": 9.1, "superconducting_gap_meV": 1.4, "gap_spread_percent": 74, "london_penetration_depth_nm": 47, "coherence_length_nm": 33, "sommerfeld_coefficient_with_phonon_enhancement_mJ_per_K2_per_mol_of_formula_units": 19, "states_of_both_spins_at_fermi_level_per_eV_per_atom": 0.92, "plasma_energy_eV": 6.2, "root_mean_square_fermi_speed_1e6_m_per_s": 0.48, "coupling_weighted_logarithmic_mean_phonon_energy_meV": 9.7, "coupling_weighted_root_mean_square_phonon_energy_meV": 15, "lambda_times_mean_square_phonon_energy_meV2": 260, "phonon_energy_below_which_half_of_lambda_lies_meV": 12, "highest_phonon_energy_meV": 31}, "structure": {"cell": {"a": 2.754, "c": 8.909}, "sites": [["Ta", "1a", 0, 0, 0], ["Ru", "1b", 0, 0, 0.5], ["Ru", "2h", "1/3", "2/3", 0.2661]], "relaxed_in": "r²SCAN", "starting_structure": "an ordered model of a disordered alloy, made by putting other elements into a structure from the Materials Project or the Crystallography Open Database and relaxing it with the learned potential PET-OMat"}, "ground_state": {"method": "r²SCAN", "program": "dft", "energy_above_hull_meV_per_atom": 311, "magnetic_order": "none"}, "notes_on_the_results": {"notes": ["The anisotropic transition temperature is from equations that let the gap vary over the Fermi surface, and follow the density of states away from the Fermi level. At a quarter of that temperature, the middle 90% of the states at the Fermi level have gaps of 0.94 to 1.96 meV, a spread of 74% of their mean.", "With an eighth of the points on the mesh for the Fermi surface, λ comes out 7% lower, and the transition 0.4 K lower. The density of states on the mesh for the Fermi surface is 4% above the converged one, so λ is probably about as much too high. There were 2 runs, in which the phonons' mesh, the k-points and the Fermi surface's mesh stood for supercells of the following widths. At 11, 33 and 88 Å, the softest phonons depended much on their interpolation, and λ was 1.10. The run at 14, 28 and 110 Å gave this result.", "The remaining notes are on the crystal's structure and ground state.", "Another structure of this formula, one from the Materials Project in space group Pm-3m, lies 246 meV per atom below the crystal."]}, "run_times": {"this_property": ["r²SCAN single point (4 atoms, 192 k-points): 5 s on 4 vCPUs (AMD EPYC).", "r²SCAN relaxation (4 atoms, 980 k-points, 5 steps): 10 s on 4 vCPUs (AMD EPYC).", "r²SCAN relaxation (4 atoms, 4,608 k-points, 4 steps): 9 s on 16 vCPUs (AMD EPYC).", "r²SCAN DFPT electron–phonon coupling with its ground state, Boltzmann resistivity and Eliashberg equations, 2 runs (4 atoms): 38 min (864 k-points, 32-point q-mesh, 16,384-point fine k- and q-mesh) and 70 min (400 k-points, 50-point q-mesh, 25,600-point fine k- and q-mesh) on 16 vCPUs (AMD EPYC).", "Together these used 29 vCPU-hours."]}}